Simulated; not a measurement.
{"material": "amorphous SiO₂/largely crystalline HfO₂ with an oxide layer of 75% Mg and 25% W", "family": "dipole layers between amorphous silica and largely crystalline hafnia", "design": {"dopant": "Mg", "codopant": "W", "share": 25}, "added_cations_1e14_per_cm2": {"Mg": 5.44, "W": 1.81}, "method": "Learned potentials made this structure. NEP89 quenched the two films, and PET-MAD relaxed them, and then, with every mass set to 25 u, melted the middle of the stack at 5000 K, held it at 3200 K for 4.5 ps, cooled it to 1400 K in 9 ps and then to 100 K, and relaxed it. r²SCAN at 500 eV (PAW, Γ point, dipole correction) then relaxed it for up to 12 steps, towards 0.12 eV/Å. Atoms tagged 0 stayed where the potentials put them, and those tagged 2 moved as one body. The undoped stacks' and crystalline oxides' values were calculated beforehand in the DFT code, with the same PAW files. A threshold shift is the vacuum step of a blank, which is the same stack with a layer of HfO₂, less this stack's.", "check_against_measurements": "This method missed its check: for six elements, differences between mean shifts were 0.32 V off, where 0.25 was allowed and predicting no change gives 0.44. That supports a large change's direction, and not its size. The other quantities are unchecked. No measured shift was compared for W.", "limits": "There is no silicon channel, gate metal or fixed charge, and the layer was put at the interface by hand. The potentials have no explicit long-range electrostatics. PET-MAD's energies favour large dipoles more than r²SCAN's do, so it probably exaggerates differences between layers. The slab's free faces can set its gap. The melt's height is fixed by an assumed volume for each oxide, which the added thickness mostly repeats.", "note": "This is one small glass. Its step scatters from glass to glass by 0.6 to 1.2 V, depending on the layer, so only the mean of many is a prediction. A state's shares are as the DFT code divides it among the atoms, and another division would give other shares.", "zero_of_the_shifts": "The blank only adds HfO₂ to HfO₂, which should shift nothing, yet its vacuum step lies 0.26 ± 0.05 V from that of the stack with no layer, for an unknown cause. So the zero of these shifts is unsure by about that much, and those from the blank were mostly more negative than the measured ones. This layer's mean shift is negative from the blank and positive from the stack with no layer, so the calculation doesn't show which way it moves a threshold.", "threshold_shift_of_all_cells_V": {"mean": -0.252, "standard_error": 0.067, "cells": 127, "mean_from_the_stack_with_no_layer": 0.016}, "r2SCAN": {"vacuum_step_hafnia_less_silica_eV": -2.089, "slab_gap_eV": 2.958, "highest_filled_state_shares": {"O": 0.94, "Si": 0.04, "Hf": 0.0, "W": 0.0, "Mg": 0.02}, "lowest_empty_state_shares": {"O": 0.37, "Si": 0.01, "Hf": 0.04, "W": 0.57, "Mg": 0.01}, "threshold_shift_V": 0.751, "largest_force_left_eV_per_angstrom": 0.079, "dopants": {"Mg": {"effective_coordination_number": 3.9, "oxygen_bond_angstrom": 2.004, "share_of_its_oxygens_on_Si": 0.65, "share_of_its_oxygens_on_Hf": 0.35}, "W": {"effective_coordination_number": 4.52, "oxygen_bond_angstrom": 1.829, "share_of_its_oxygens_on_Si": 0.3, "share_of_its_oxygens_on_Hf": 0.4}}, "Si_O_Si_bridges": 41, "oxygens_on_one_Si": 14, "O_O_bonds": 0}, "structure_from_the_learned_potentials": {"cell_angstrom": [10.5, 10.5, 29.0], "elements": "O Si O O O O Si O O O Si O O O Si O O Si O Si O Si O O O Si O Si Si O Si Si O O O O Si O O O O O Si O O O O O Si Si Si Si O O O O O O O O Si O O Si Si Si O O Si O Si O Hf O O O Hf Hf Hf O O O Hf Hf O O O Hf Hf O O Hf O O O O Hf O O Hf Hf Hf O O O O O O Hf O Hf O O O O O Hf O Hf Hf O Hf O Hf O O O O O O Hf O Hf O O O O O Hf Hf O O O O O W O O O Mg O O O Mg Mg Mg O Mg O Mg O O W O", "tags": "10101111011001011011101010001011110111000010000100101010010000010110110022222221112212211212111112211222112221112121212121212121221122121211121111111111111111111111", "positions_angstrom": [[8.599, 6.781, 15.224], [9.276, 6.598, 8.873], [2.292, 4.498, 12.813], [2.996, 5.014, 5.156], [9.118, 2.433, 10.197], [6.861, 8.404, 11.422], [9.572, 6.806, 13.922], [1.502, 0.501, 13.031], [1.563, 6.036, 6.887], [8.563, 6.394, 10.311], [5.148, 4.53, 15.746], [9.256, 2.443, 7.44], [2.486, 1.594, 8.88], [1.624, 10.094, 10.546], [8.118, 1.306, 7.329], [4.241, 4.735, 14.444], [9.764, 10.343, 11.742], [5.619, 5.34, 8.427], [3.973, 0.604, 11.132], [2.904, 0.378, 9.93], [9.38, 4.203, 18.172], [3.418, 9.474, 7.41], [6.03, 7.684, 14.976], [8.483, 7.932, 8.354], [3.567, 2.289, 13.91], [4.455, 5.193, 5.859], [5.246, 6.572, 5.496], [1.819, 4.564, 6.223], [3.68, 3.777, 13.286], [4.248, 5.209, 7.517], [0.69, 4.325, 12.778], [0.105, 3.058, 10.23], [0.434, 2.941, 13.591], [10.306, 5.427, 13.572], [0.328, 7.123, 8.819], [6.789, 5.666, 12.012], [5.96, 9.37, 14.711], [0.157, 4.333, 11.252], [0.644, 3.569, 8.728], [4.739, 2.2, 7.573], [10.146, 8.079, 6.445], [4.772, 8.794, 6.834], [7.638, 6.992, 11.526], [6.522, 4.073, 7.908], [7.016, 1.912, 6.295], [3.622, 9.763, 9.013], [6.17, 6.789, 7.955], [7.145, 0.721, 11.326], [5.922, 2.996, 6.817], [5.887, 7.631, 6.581], [7.589, 1.869, 10.276], [8.675, 8.676, 6.929], [10.471, 9.32, 16.458], [8.685, 10.321, 6.978], [0.967, 1.938, 10.991], [0.257, 4.085, 6.12], [2.465, 3.141, 6.744], [8.72, 7.419, 12.706], [2.119, 8.528, 7.263], [7.323, 1.287, 8.744], [10.026, 3.853, 7.574], [3.101, 0.407, 6.677], [5.366, 3.873, 5.557], [5.952, 4.486, 11.228], [0.922, 7.451, 7.326], [7.092, 6.612, 15.774], [6.788, 3.244, 10.66], [9.201, 5.213, 7.974], [0.696, 0.417, 11.6], [5.311, 5.304, 9.978], [3.167, 1.871, 7.425], [7.318, 8.254, 6.091], [9.723, 2.47, 22.315], [8.368, 9.473, 23.775], [3.117, 5.969, 23.785], [8.367, 5.969, 23.776], [9.736, 5.968, 22.308], [7.066, 4.217, 23.414], [9.735, 9.471, 22.306], [9.476, 5.866, 20.173], [4.21, 2.345, 20.204], [6.954, 9.279, 19.408], [1.821, 7.719, 23.415], [7.072, 7.72, 23.406], [4.174, 6.124, 20.19], [8.309, 0.733, 21.825], [5.918, 2.472, 23.843], [0.244, 2.49, 18.376], [8.179, 7.675, 19.726], [3.059, 4.212, 21.834], [1.64, 2.511, 19.985], [1.813, 0.721, 23.422], [6.953, 6.987, 17.352], [6.923, 2.462, 19.993], [6.958, 6.084, 19.925], [7.484, 9.887, 14.624], [5.327, 9.787, 18.265], [0.665, 2.47, 23.844], [5.588, 4.217, 22.03], [5.448, 2.583, 18.539], [2.685, 4.283, 19.775], [4.483, 5.97, 22.312], [0.34, 4.217, 22.032], [5.928, 5.975, 23.835], [1.326, 0.734, 18.27], [9.438, 2.377, 20.044], [3.072, 7.722, 21.83], [5.587, 0.724, 22.03], [4.471, 2.471, 22.321], [4.038, 0.924, 18.034], [2.764, 0.8, 19.745], [0.396, 2.388, 16.27], [5.929, 9.468, 23.836], [0.255, 7.859, 14.301], [5.598, 7.721, 22.018], [9.26, 0.586, 18.0], [7.066, 0.722, 23.413], [6.633, 4.241, 18.236], [4.483, 9.471, 22.314], [0.23, 9.54, 18.572], [3.109, 2.472, 23.803], [2.912, 7.833, 19.667], [8.31, 4.211, 21.826], [8.05, 4.208, 19.709], [0.676, 5.973, 23.839], [4.23, 9.626, 20.049], [3.117, 9.473, 23.786], [4.171, 4.219, 18.547], [0.339, 0.724, 22.031], [3.058, 0.733, 21.836], [5.43, 5.9, 18.547], [4.445, 7.864, 18.178], [1.814, 4.217, 23.421], [8.36, 2.472, 23.794], [1.679, 9.448, 20.049], [0.35, 7.72, 22.022], [5.073, 3.008, 16.353], [8.323, 7.722, 21.821], [8.03, 0.736, 19.632], [0.13, 5.796, 18.39], [9.398, 9.543, 20.177], [0.675, 9.467, 23.837], [1.392, 4.169, 18.175], [9.646, 7.673, 18.371], [6.662, 5.082, 15.412], [0.817, 1.514, 14.733], [2.238, 0.637, 15.443], [5.08, 9.857, 13.438], [4.742, 3.874, 12.08], [5.61, 9.977, 11.357], [0.695, 6.268, 16.41], [1.681, 6.159, 19.687], [2.729, 8.147, 15.299], [3.459, 0.54, 13.032], [3.953, 1.409, 15.939], [4.345, 7.616, 16.16], [9.852, 0.574, 14.616], [8.796, 10.403, 16.07], [6.612, 0.878, 18.062], [8.153, 9.841, 12.487], [5.145, 9.773, 16.114], [1.758, 8.184, 17.842], [1.114, 7.951, 15.967], [4.579, 5.762, 16.654]]}, "structure_after_r2SCAN": {"cell_angstrom": [10.5, 10.5, 29.0], "elements": "O Si O O O O Si O O O Si O O O Si O O Si O Si O Si O O O Si O Si Si O Si Si O O O O Si O O O O O Si O O O O O Si Si Si Si O O O O O O O O Si O O Si Si Si O O Si O Si O Hf O O O Hf Hf Hf O O O Hf Hf O O O Hf Hf O O Hf O O O O Hf O O Hf Hf Hf O O O O O O Hf O Hf O O O O O Hf O Hf Hf O Hf O Hf O O O O O O Hf O Hf O O O O O Hf Hf O O O O O W O O O Mg O O O Mg Mg Mg O Mg O Mg O O W O", "tags": "10101111011001011011101010001011110111000010000100101010010000010110110022222221112212211212111112211222112221112121212121212121221122121211121111111111111111111111", "positions_angstrom": [[8.74, 6.96, 15.151], [9.276, 6.598, 8.873], [2.424, 4.725, 12.613], [2.996, 5.014, 5.156], [9.176, 2.434, 10.193], [6.871, 8.443, 11.38], [9.707, 7.042, 13.846], [1.654, 0.693, 13.086], [1.563, 6.036, 6.887], [8.581, 6.412, 10.314], [5.216, 4.855, 15.671], [9.256, 2.443, 7.44], [2.486, 1.594, 8.88], [1.697, 10.166, 10.638], [8.118, 1.306, 7.329], [4.27, 4.999, 14.385], [9.886, 10.462, 11.886], [5.619, 5.34, 8.427], [4.058, 0.688, 11.087], [2.951, 0.405, 9.932], [9.507, 4.62, 18.113], [3.418, 9.474, 7.41], [6.171, 7.926, 14.846], [8.483, 7.932, 8.354], [3.501, 2.546, 13.955], [4.455, 5.193, 5.859], [5.246, 6.572, 5.496], [1.819, 4.564, 6.223], [3.732, 4.002, 13.25], [4.248, 5.209, 7.517], [0.815, 4.551, 12.673], [0.138, 3.106, 10.238], [0.612, 3.22, 13.562], [10.514, 5.719, 13.457], [0.328, 7.123, 8.819], [6.851, 5.719, 12.021], [6.133, 9.61, 14.657], [0.18, 4.434, 11.194], [0.644, 3.569, 8.728], [4.739, 2.2, 7.573], [10.146, 8.079, 6.445], [4.772, 8.794, 6.834], [7.673, 7.054, 11.512], [6.522, 4.073, 7.908], [7.016, 1.912, 6.295], [3.622, 9.763, 9.013], [6.17, 6.789, 7.955], [7.223, 0.748, 11.306], [5.922, 2.996, 6.817], [5.887, 7.631, 6.581], [7.643, 1.898, 10.258], [8.675, 8.676, 6.929], [10.576, 9.658, 16.396], [8.685, 10.321, 6.978], [1.038, 2.041, 11.028], [0.257, 4.085, 6.12], [2.465, 3.141, 6.744], [8.778, 7.577, 12.646], [2.119, 8.528, 7.263], [7.323, 1.287, 8.744], [10.026, 3.853, 7.574], [3.101, 0.407, 6.677], [5.366, 3.873, 5.557], [6.042, 4.524, 11.233], [0.922, 7.451, 7.326], [7.214, 6.869, 15.675], [6.873, 3.286, 10.654], [9.201, 5.213, 7.974], [0.806, 0.539, 11.684], [5.343, 5.304, 9.989], [3.167, 1.871, 7.425], [7.318, 8.254, 6.091], [9.825, 2.886, 22.252], [8.47, 9.89, 23.712], [3.219, 6.386, 23.722], [8.47, 6.385, 23.714], [9.838, 6.385, 22.245], [7.168, 4.633, 23.351], [9.837, 9.887, 22.243], [9.585, 6.276, 20.119], [4.328, 2.737, 20.147], [7.073, 9.652, 19.335], [1.923, 8.135, 23.352], [7.175, 8.136, 23.343], [4.284, 6.522, 20.128], [8.411, 1.15, 21.762], [6.02, 2.888, 23.78], [0.392, 2.916, 18.299], [8.296, 8.068, 19.676], [3.161, 4.628, 21.771], [1.769, 2.93, 19.912], [1.915, 1.138, 23.359], [7.057, 7.305, 17.234], [7.046, 2.86, 19.934], [7.069, 6.482, 19.846], [7.664, 10.086, 14.551], [5.449, 10.152, 18.211], [0.767, 2.886, 23.782], [5.69, 4.633, 21.967], [5.565, 2.966, 18.488], [2.803, 4.71, 19.718], [4.585, 6.386, 22.25], [0.442, 4.633, 21.969], [6.03, 6.391, 23.772], [1.424, 1.133, 18.246], [9.554, 2.778, 19.971], [3.174, 8.138, 21.768], [5.689, 1.14, 21.967], [4.573, 2.887, 22.259], [4.147, 1.286, 17.971], [2.874, 1.192, 19.684], [0.704, 2.81, 16.237], [6.031, 9.884, 23.773], [0.327, 8.166, 14.229], [5.7, 8.137, 21.956], [9.364, 0.958, 17.91], [7.168, 1.139, 23.351], [6.751, 4.616, 18.169], [4.585, 9.888, 22.251], [0.35, 9.93, 18.494], [3.211, 2.889, 23.74], [3.018, 8.231, 19.593], [8.412, 4.627, 21.763], [8.168, 4.602, 19.635], [0.778, 6.389, 23.776], [4.348, 10.018, 19.995], [3.219, 9.889, 23.724], [4.29, 4.612, 18.495], [0.441, 1.14, 21.968], [3.16, 1.15, 21.773], [5.546, 6.28, 18.471], [4.559, 8.228, 18.118], [1.917, 4.633, 23.358], [8.462, 2.888, 23.731], [1.796, 9.838, 19.985], [0.452, 8.137, 21.959], [5.147, 3.351, 16.316], [8.425, 8.138, 21.758], [8.159, 1.134, 19.555], [0.253, 6.217, 18.339], [9.518, 9.955, 20.114], [0.777, 9.883, 23.775], [1.521, 4.606, 18.126], [9.74, 8.069, 18.309], [6.739, 5.349, 15.323], [1.025, 1.82, 14.732], [2.339, 0.844, 15.53], [5.222, 10.1, 13.416], [4.885, 3.879, 12.141], [5.675, 10.042, 11.321], [0.817, 6.639, 16.357], [1.781, 6.573, 19.661], [2.86, 8.459, 15.228], [3.615, 0.776, 12.999], [3.976, 1.796, 15.939], [4.49, 7.974, 16.098], [9.982, 1.024, 14.661], [8.907, 10.71, 15.997], [6.714, 1.261, 18.028], [8.234, 9.888, 12.431], [5.369, 9.997, 16.088], [1.864, 8.555, 17.78], [1.227, 8.307, 15.871], [4.684, 6.105, 16.57]]}, "run_times": ["melt and quench of 2 cells with the learned potential PET-MAD, 64 runs (164 atoms): 1,999 to 5,488 s each on 4 vCPUs (AMD EPYC, Intel Xeon).", "r²SCAN relaxation, 128 runs (164 atoms): 104 to 896 s each on 16 vCPUs (AMD EPYC, Intel Xeon).", "HSE06 single point, 4 runs (164 atoms): 408 to 715 s each on 16 vCPUs (AMD EPYC, Intel Xeon)."]}